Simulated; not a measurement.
{"formula": "La3ZnIn2", "space_group": "P4/mmm", "property": "electric field gradients and quadrupole couplings", "method": {"name": "r²SCAN", "program": "dft", "known_error": "In our tests on 74 crystals, 83 quadrupole couplings of various elements lay typically 10% from the measured ones, and within 25% four times in five, though small ones can be far off."}, "notes": ["The gradients are for atoms at rest. Vzz is the tensor's principal value of largest size. A coupling is the size of eQVzz/h, for the isotope's tabulated quadrupole moment Q (Stone, IAEA, INDC(NDS)-0833, 2021). A site's number counts its element's sites in the structure's order.", "Spin–orbit coupling is left out, which can move the gradients at and beside In. In our tests it moved some heavy elements' by next to nothing, and Bi's in Bi₂Se₃ by over half."], "caution": "Some of these results are doubtful; see the notes after them.", "structure": {"cell": {"a": 3.829, "c": 12.054}, "sites": [["La", "1a", 0, 0, 0], ["La", "2g", 0, 0, 0.3513], ["Zn", "1d", 0.5, 0.5, 0.5], ["In", "2h", 0.5, 0.5, 0.1774]], "relaxed_in": "r²SCAN", "starting_structure": "a calculated one from the Alexandria database"}, "values": {"sites": {"La1": {"Vzz_1e21_V_per_m2": -4.59, "asymmetry": 0.0, "isotope": "139La", "quadrupole_coupling_size_MHz": 22.9, "highest_NQR_line_MHz": 4.9}, "La2": {"Vzz_1e21_V_per_m2": 3.03, "asymmetry": 0.0, "isotope": "139La", "quadrupole_coupling_size_MHz": 15.1, "highest_NQR_line_MHz": 3.24}, "Zn": {"Vzz_1e21_V_per_m2": 2.43, "asymmetry": 0.0, "isotope": "67Zn", "quadrupole_coupling_size_MHz": 7.15, "highest_NQR_line_MHz": 2.15}, "In": {"Vzz_1e21_V_per_m2": -6.31, "asymmetry": 0.0, "Vzz_axis": "along c", "isotope": "115In", "quadrupole_coupling_size_MHz": 118, "highest_NQR_line_MHz": 19.6}}}, "ground_state": {"method": "r²SCAN", "program": "dft", "energy_above_hull_meV_per_atom": 16, "magnetic_order": "none"}, "notes_on_the_results": {"notes": ["By Löwdin's projections, In's p orbital along the axis of Vzz holds 0.81 electrons, and the two across it 0.70 each on average. These counts move charge from anions to cations, so they compare only between sites with like neighbours, and to about 0.03 electron. In our tests an imbalance of under 0.2 electron followed the gradient poorly.", "At La1, La2 and Zn, a coarser mesh of k-points may change the gradient by up to a quarter, or by 0.04 × 10²¹ V/m² where it is small."]}, "run_times": {"this_property": ["r²SCAN single point with electric field gradients (6 atoms, 2,250 k-points): 12 s on 16 vCPUs (AMD EPYC).", "r²SCAN single point with electric field gradients (6 atoms, 1,152 k-points): 21 s on 4 vCPUs (AMD EPYC).", "r²SCAN single point (6 atoms, 486 k-points): 21 s on 4 vCPUs (AMD EPYC).", "Together these used 6.0 vCPU-minutes."]}}